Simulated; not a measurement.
{"formula": "Nd2Zr2O7", "space_group": "Fd-3m", "property": "relaxed structure and ground state", "method": {"name": "LAK", "program": "VASP 6.6.1", "in_general": "The crystal is relaxed with density functional theory in VASP, a plane-wave PAW code, using LAK, a meta-GGA functional, with spin. DFT starts from a learned potential's guess (PET-MAD or PET-OMat) where that lies near the starting structure, and from the starting structure too where the guess goes far. A few collinear magnetic orders are tried wherever a moment survives, and the relaxation keeps the starting symmetry unless such an order lowers it. All this is at 0 K, for perfectly ordered crystals, without zero-point energy, spin–orbit coupling, a Hubbard U or long-range dispersion forces. VASP gives the energies, forces and stresses, and our own optimiser moves the atoms and the cell, with the stress corrected for the finite cutoff.", "caveats": ["Holding 4f in the core can leave false steps in formation energy against La and Lu, which keep it in the valence. We haven't measured them in LAK. A frozen 4f shell overstates the lanthanides' contraction. In our r²SCAN tests against measured cells, insulators' volumes were typically 2% too large with Pr or Nd and 1 to 2% too small with Dy to Tm, against 0.5% too large with Y, La or Lu.", "Our PAW files hold the 4f electrons of Nd in the core, as those of a trivalent ion, so its 4f moments and levels are left out unless a method treats that shell by name."]}, "notes": ["Nd is calculated as trivalent, with its 4f electrons held in the core, so their moment and levels are left out.", "Holding 4f in the core can leave false steps in formation energy against La and Lu, which keep it in the valence. We haven't measured them in LAK. A frozen 4f shell overstates the lanthanides' contraction. In our r²SCAN tests against measured cells, insulators' volumes were typically 2% too large with Pr or Nd and 1 to 2% too small with Dy to Tm, against 0.5% too large with Y, La or Lu."], "structure": {"origin_choice": 2, "cell": {"a": 10.8}, "sites": [["Nd", "16c", 0, 0, 0], ["Zr", "16d", 0.5, 0.5, 0.5], ["O", "8a", 0.125, 0.125, 0.125], ["O", "48f", 0.4162, 0.125, 0.125]], "relaxed_in": "LAK", "starting_structure": "a measured one from the Crystallography Open Database", "before_relaxation": {"space_group": "Fd-3m", "origin_choice": 2, "cell": {"a": 10.684}, "sites": [["Nd", "16c", 0, 0, 0], ["Zr", "16d", 0.5, 0.5, 0.5], ["O", "8a", 0.125, 0.125, 0.125], ["O", "48f", 0.4154, 0.125, 0.125]]}}, "values": {"volume_Å3_per_atom": 14.31, "density_g_per_cm3": 6.15, "formation_energy_eV_per_atom": -3.779, "band_gap_eV": 4.19, "least_direct_gap_eV": 4.23, "magnetic_order_without_4f_moments": "none"}, "measured": ["Measured at an unlisted temperature: a = 10.684 Å (Physica Status Solidi, Sectio B: Basic Research 101, 765, 1980; COD 1530978). The relaxed volume is 3.3% larger. In the measured cell, the relaxed fractional coordinates put every atom within 0.01 Å of its measured place."], "notes_on_the_results": {"notes": ["Relaxed Nd₂Zr₂O₇: space group Fd-3m, 22 atoms in the primitive cell, 14.31 Å³ per atom, 6.15 g/cm³", "Neighbours: Nd has 8 O (2 at 2.34 and 6 at 2.62 Å, the nearest two 180° apart). Zr has 6 O at 2.11 Å [ZrO₆ octahedron, angles 82 to 98°]. O1 has 4 Nd at 2.34 Å. O2 has 2 Zr at 2.11 Å (129° apart) and 2 Nd at 2.62 Å. The shortest Nd–Nd distance is 3.82 Å, Nd–Zr 3.82 Å and Zr–Zr 3.82 Å.", "Formation energy: −3.779 eV per atom, from double hcp Nd (space group P6_3/mmc, with weak antiferromagnetic 5d moments in LAK), hcp Zr (space group P6_3/mmc) and O₂ molecules.", "Magnetism: no moments survive from a start with parallel spins. Nd's 4f moment is left out, since its 4f electrons are held in the core.", "Band gap (LAK): 4.19 eV, indirect, from X to Γ. The least direct gap is 4.23 eV, at Γ."]}, "run_times": {"this_calculation": ["The learned potential PET-OMat, first guess at the structure, which DFT may not use (22 atoms): 9 s on 4 vCPUs (AMD EPYC).", "VASP, LAK single point, 2 runs (22 atoms): 3.1 min (16 k-points, spin-polarised, light settings) and 4.0 min (4×4×4 k-mesh) on 4 vCPUs (AMD EPYC).", "The learned potential PET-OMat, finite-difference Hessian to precondition DFT's relaxation (22 atoms): 9 s on 4 vCPUs (Intel Xeon).", "VASP, LAK relaxation (22 atoms, 16 k-points, 4 steps): 6.2 min on 4 vCPUs (AMD EPYC).", "VASP, LAK single point with band energies (22 atoms, 3×3×3 k-mesh, bands at 25 k-points): 9.0 min on 4 vCPUs (AMD EPYC).", "Together these used 90 vCPU-minutes."]}}